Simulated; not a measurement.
{"formula": "Sr3Pd4Ga2", "space_group": "C2/m", "property": "relaxed structure and formation energy", "method": {"name": "r²SCAN", "program": "dft", "known_error": "On alloys and other crystals with few anions or none in our tests, it missed measured formation enthalpies by 0.05 eV per atom and volumes by 1.5% on average. Its competing phases and elements may have used any of our builds. Put on one zero, their energies agreed within 0.13 meV per atom in nine of ten, but about one magnetic run in fifty ended in another state."}, "notes": ["A learned potential took the relaxation's first steps, and DFT finished it. No distortion of lower symmetry was looked for, except any that an order of spins or orbitals brings, so the crystal may be unstable against one.", "The hull is built from a list of measured and predicted phases of these elements, in the same method. Most of those were relaxed by a learned potential and then loosely by DFT, which in a few left the potential's cell as it was.", "In our tests the cohesive energies of 22 transition metals missed by 0.4 eV per atom on average, and a compound carries its elements' errors in proportion.", "The states at the Fermi level are averaged over about 0.1 eV.", "A label such as Sr1 counts that element's sites, in the structure's order.", "The formation energy is relative to fcc Sr (ferromagnetic in r²SCAN, unlike the real metal; the moments lower that metal by about 8 meV per Sr atom), fcc Pd (ferromagnetic in r²SCAN, unlike the real metal; the moments lower that metal by about 10 meV per Pd atom) and α-Ga.", "Our list of phases has no other structure of this formula, so none was compared."], "values": {"formation_energy_eV_per_atom": -0.723, "energy_above_hull_meV_per_atom": 11, "cohesive_energy_eV_per_atom": 3.77, "band_gap_eV": 0.0, "states_at_fermi_level_per_eV_per_atom": 0.47, "unenhanced_sommerfeld_coefficient_mJ_per_K2_per_mol_of_atoms": 1.1, "density_g_per_cm3": 6.57, "volume_Å3_per_atom": 23.24, "magnetic_order": "none", "dimensions_of_bonding": 3, "is_polar": false, "nearest_neighbours_Å": {"Pd–Ga": 2.55, "Sr–Pd": 3.1}, "neighbours": {"Sr1": "8 Pd (2 at 3.21, 4 at 3.34 and 2 at 3.50 Å), 6 Ga (2 at 3.65 and 4 at 3.73 Å) and 4 Sr at 4.04 Å", "Sr2": "6 Pd at 3.10 to 3.23 Å, 4 Ga (1 at 3.41, 1 at 3.49 and 2 at 3.61 Å) and 5 Sr (1 at 3.67, 2 at 3.86 and 2 at 4.04 Å)", "Pd1": "2 Ga at 2.62 Å, 2 Pd at 2.77 and 2.94 Å and 6 Sr at 3.19 to 3.50 Å", "Pd2": "3 Ga (2 at 2.55 and 1 at 2.61 Å), 3 Pd (2 at 2.74 and 1 at 2.77 Å) and 4 Sr (1 at 3.10, 1 at 3.21 and 2 at 3.34 Å)", "Ga": "5 Pd (2 at 2.55, 1 at 2.61 and 2 at 2.62 Å) and 7 Sr at 3.41 to 3.73 Å [icosahedron]"}, "lowest_mixture_of_other_formulas": [{"formula": "Sr2Pd2Ga", "space_group": "Fdd2", "share_of_atoms": 0.635, "formation_energy_eV_per_atom": -0.71, "structure_is_by_analogy": true}, {"formula": "SrPd3Ga2", "space_group": "P6/mmm", "share_of_atoms": 0.286, "formation_energy_eV_per_atom": -0.812, "structure_is_from": "OQMD"}, {"formula": "Sr2Pd3", "space_group": "Cmce", "share_of_atoms": 0.079, "formation_energy_eV_per_atom": -0.644, "structure_is_from": "OQMD"}], "energy_above_that_mixture_meV_per_atom": 11}, "structure": {"cell": {"a": 11.074, "b": 4.355, "c": 8.84, "beta": 101.11}, "sites": [["Sr", "2a", 0, 0, 0], ["Sr", "4i", 0.3796, 0, 0.6163], ["Pd", "4i", 0.0931, 0, 0.6435], ["Pd", "4i", 0.2689, 0, 0.9132], ["Ga", "4i", 0.3169, 0, 0.2136]], "relaxed_in": "r²SCAN", "before_relaxation": {"source": "a calculated one from the Alexandria database", "space_group": "C2/m", "cell": {"a": 11.129, "b": 4.389, "c": 8.904, "beta": 100.74}, "sites": [["Sr", "2a", 0, 0, 0], ["Sr", "4i", 0.3791, 0, 0.6164], ["Pd", "4i", 0.0922, 0, 0.6424], ["Pd", "4i", 0.2702, 0, 0.913], ["Ga", "4i", 0.3195, 0, 0.215]]}}, "notes_on_the_results": {"notes": ["The relaxed crystal is itself among the listed phases, one from Alexandria.", "No lower state came from starting with parallel spins."]}, "run_times": {"relaxation_and_ground_state": ["The learned potential PET-MAD, first guess at the structure, which DFT may not use (9 atoms): 11 s on 4 vCPUs (Intel Xeon).", "r²SCAN single point, 2 runs (9 atoms): 13 s (180 k-points, light settings) and 14 s (48 k-points, spin-polarised) on 4 vCPUs (AMD EPYC).", "r²SCAN single point, 3 runs (9 atoms): from 8 s (180 k-points, spin-polarised, light settings) to 12 s (480 k-points) on 16 vCPUs (AMD EPYC), summing to 29 s.", "r²SCAN relaxation, 2 runs (9 atoms): 12 s (200 k-points, 5 steps) and 22 s (480 k-points, 4 steps) on 16 vCPUs (AMD EPYC).", "r²SCAN single point with band energies (9 atoms, 225 k-points, bands at 324 k-points): 22 s on 16 vCPUs (AMD EPYC).", "Together these used 25 vCPU-minutes."]}}